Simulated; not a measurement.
{"what": "the Si 2p and O 1s XPS lines at a defect", "defect": "a dangling bond on Si, backed by two Si and one O", "place": "0.8 Å into the Si from interface 2, squeezed Si(001) under SiO₂", "stack": "SiO₂ on squeezed Si(001)", "series": ["XPS lines: the dangling bond left at site 111 in a stack of SiO₂ on Si(001) (model 3), and in stacks of the same bonding, by the stack's biaxial strain", "XPS lines: the dangling bonds of one stack, in a stack of SiO₂ on squeezed Si(001)"], "model": "The clean cell has 208 atoms and is 10.7 × 10.7 Å in the plane. It repeats 18 Å of Si and 12 Å of amorphous SiO₂, with no vacuum. In the plane the Si is squeezed by 1.5% from r²SCAN's lattice constant (a = 5.444 Å), and the oxide with it. The film is one small, fully bonded network of about 2.2 g/cm³, which stands in for the glass. The channel's atoms with one, two and three bonds to O number 2, 5 and 2 at interface 1, and 2, 5 and 0 at interface 2. The cell has the bonds of a model of SiO₂ on Si(001). That is one of 48 networks that were annealed by switching bonds under a model of springs, with six H atoms on chosen sorts of site. The learned potential PET-MAD relaxed the lowest, and r²SCAN chose among eight for a low energy, a clean gap, a small field in the channel and a usual density. The cell was aged until 47 anneals and pushes with PET-MAD proposed nothing that r²SCAN put 0.01 eV lower. r²SCAN then relaxed its atoms and its period. A real interface has many local structures, and this is only one. The disorder of so small a cell leaves a built-in field of about 0.5 V/nm in the film, in HSE06, which shifts its levels with depth.", "method": "XPS binding energies by ΔSCF in VASP 6.6.1, with plane waves to 420 eV and PAW potentials, in the screened hybrid HSE06, the meta-GGA r²SCAN and the GGA PBEsol, each self-consistent. A binding energy is the total energy with one core electron taken from one atom, less the ground state's, with the atoms held. The valence electrons relax about the hole. The hole is spherical and has no spin, and the other core electrons are frozen, so there are no multiplets, spin–orbit splittings, satellites or widths. The structures were relaxed beforehand in our DFT code's HSE06. The runs have the one k-point (¼, ¼, ¼). The electron leaves the cell, and the hole's periodic images are removed by this study's own solution of Komsa and Pasquarello's model, with the layers' calculated optical permittivities. That leaves a lone hole at its nearest interface, with the thick layer on each side going on for ever, and with any layer of under 8.5 Å between them as it is. No layer has free carriers. The defect has the lowest form that a search found near its site, from starts that were built by rule or proposed by learned potentials. It's named as it was built, and its bonds show what it became. Only a few of the added and near atoms have a hole. Most near ones were picked for a bond to an added atom or for the largest change of their potential in our DFT code, so they aren't typical. Each charge has the spin that a search for lower electronic states found in our DFT code, and keeps it with the hole. Of the charges that stayed at the defect, those given are up to three that HSE06 has lowest as the Fermi level crosses the gap of Si, with the one at its top, and the neutral one of a bare O vacancy. None under −4 was tried, and those over +4 only for some impurities and added protons. The defect's own images are removed by that model too, with static permittivities, and its cell is lined up with the clean stack at the far atoms. The PAW files are H, O and Si_GW. VASP's warning from BRMIX comes once, as a charged cell's run starts from neutral atoms' densities, and is harmless there. Where mixing didn't settle, a run went on by direct minimisation, and any error from FEXCP is that first try's.", "known_errors": "Against measurements, this study's HSE06 values (r²SCAN's at metals) were off on average by 0.32 eV (28.4%) in 55 shifts of atoms at interfaces or defects (with the right sign in 50 of the 51 of 0.3 eV or more), 0.33 eV (12.1%) in 16 shifts between layers (with the right sign in 16 of the 16 of 0.3 eV or more) and 0.42 eV (42% of a typical shift of 1 eV) in 38 lines counted from another element's or from a metal's Fermi level. Our marks are 25% with nine right signs in ten for each of the first two groups, and 0.5 eV for the third. By those, the first misses. Without GeO₂'s values, whose miss led us to change Ge's PAW file, the first group was 0.29 eV (26.6%) off, and the first misses. 49 more measured values have no calculated one. A measured peak's assignment to a bonding is itself often inferred, and some were measured on another shell, as Ga's and Ge's 3d. Of the shifts in the first two groups, Si's 36 were 0.20 eV (10.8%) off; O's 12 were 0.50 eV (32.1%) off. As a test of the frozen core, HSE06's shifts between gas molecules were set against all-electron ΔSCF in PySCF: Si 2p was, on average over 5 shifts, 0.26 eV (12%) too large; O 1s was, on average over 15 shifts, 0.02 eV (1%) off. In r²SCAN, a cell of twice the area moved six shifts in three clean stacks by up to 0.04 eV (4% of a shift of 1 eV), and a 4 × 4 mesh of k-points by up to 0.01. A shift between two layers includes this model's interface dipole. Its error can only be judged from the band offsets, which have the functional's own error too. Over this study's defects the size checks average 0.02, 0.03 and 0.07 eV at charges 0, ±1 and ±2 (about 9, 3 and 6% of the initial-state changes), though far-reaching forms have none. At ±3 and ±4, where few have one, the correction for the defect's images averages 0.4 eV (25%). No higher charge has one, so those are the least sure. ", "notes": ["An unpaired electron splits the lines of the atoms that it lies on, and the values are of the mean.", "No value is given where it wasn't run, as r²SCAN's hole had drawn electrons into an empty level. That is so in HSE06 for Si1 in charge +1 and Si1 in charge 0.", "No value is given where the hole pulls an empty level under the filled ones, and draws electrons into it, which sudden photoemission need not do. That is so in r²SCAN and PBEsol for Si1 in charge +1 and Si1 in charge 0, and in PBEsol for O154 in charge +1.", "No value is given where the far atoms' levels don't move as a lone hole would move them, so that its images can't be removed. That is so in r²SCAN for O154 in charge +1."], "conventions": "A shift is positive where the binding energy is higher, and counts from a layer's mean line in the clean stack: Si 2p from that of the Si and O 1s from that of the amorphous SiO₂. A mean line is that of the layer's regular inner atoms, with their mean initial state and the mean screening of up to three of them. A shift's initial-state part is that of the core's Kohn–Sham level in the ground state, and its final-state part is the rest, which comes from how the hole is screened. Each binding energy is calculated as a difference from the same line in a gas, and put on an absolute scale by the measured Si 2p at 107.3 eV in SiH₄ (as given in Ozaki, arXiv:1607.05544, 2016) and O 1s at 539.9 eV in H₂O (as given in Huang, J. Chem. Theory Comput., 20, 7990, 2024). A shift uses no measured value. The valence edge of Si is its bulk's, at the layer's middle in the clean stack, in each functional's own bands, and a crystal's includes spin–orbit coupling. Its distance from this cell's last filled level is our DFT code's, with r²SCAN's for PBEsol. A measurement from the Fermi level is higher by that level's height over the edge. An IAO charge is an atom's charge in our DFT code's intrinsic atomic orbitals, in HSE06, without the hole. Atoms keep their numbers in the clean stack. A depth counts from the plane that divides two layers, which an interface's own atoms can lie on either side of. Both interfaces are squeezed Si(001) under SiO₂. Added atoms follow the last. A change is an atom's binding energy with the defect, less its own in the clean stack. Places in Å count from the defect's centre, with z across the layers. A size check is what a cell of twice the area, relaxed again, would add to a line's initial-state part, going by the potential at that atom in our DFT code's HSE06. The values don't include it.", "mean_lines_of_the_clean_stack": [{"line": "Si 2p", "layer": "Si", "inner_atoms": 72, "of_which_a_hole_counts_in_the_mean": 1, "shift_eV": "the zero", "Si 2p binding energy from the valence edge of Si, eV": {"HSE06": 99.18, "r²SCAN": 99.31, "PBEsol": 99.63}, "standard_deviation_of_their_initial_state_shifts_in_PBEsol_eV": 0.08, "slope_of_the_layer's_initial_state_shifts_along_z_in_PBEsol_eV_per_nm": -0.03, "part of the line that is screening by the other layers, in the continuum model, eV": 0.02}, {"line": "Si 2p", "layer": "amorphous SiO₂", "inner_atoms": 17, "of_which_a_hole_counts_in_the_mean": 3, "shift_eV": {"HSE06": 4.2, "r²SCAN": 4.31, "PBEsol": 3.92}, "Si 2p binding energy from the valence edge of Si, eV": {"HSE06": 103.37, "r²SCAN": 103.62, "PBEsol": 103.55}, "standard_deviation_of_their_initial_state_shifts_in_PBEsol_eV": 0.21, "slope_of_the_layer's_initial_state_shifts_along_z_in_PBEsol_eV_per_nm": 0.63, "part of the line that is screening by the other layers, in the continuum model, eV": -0.21}, {"line": "O 1s", "layer": "amorphous SiO₂", "inner_atoms": 28, "of_which_a_hole_counts_in_the_mean": 3, "shift_eV": "the zero", "O 1s binding energy from the valence edge of Si, eV": {"HSE06": 532.43, "r²SCAN": 532.74, "PBEsol": 532.91}, "standard_deviation_of_their_initial_state_shifts_in_PBEsol_eV": 0.15, "slope_of_the_layer's_initial_state_shifts_along_z_in_PBEsol_eV_per_nm": 0.63, "part of the line that is screening by the other layers, in the continuum model, eV": -0.21}], "the_same_atoms_in_the_clean_stack": [{"atom": "Si1", "place": "0.7 Å into the Si from interface 2", "bonds_angstrom": {"H111": 1.462, "O154": 1.636, "Si9": 2.318, "Si10": 2.337}, "iao_charge": 0.7, "Si 2p shift, eV": {"HSE06": 0.98, "r²SCAN": 1.03, "PBEsol": 0.86}, "parts_of_PBEsol's_shift_eV": {"initial_state": 0.28, "final_state": 0.58}}, {"atom": "O154", "place": "0.2 Å into the amorphous SiO₂ from interface 2", "bonds_angstrom": {"Si129": 1.61, "Si1": 1.636}, "bond_angles_degrees": [156], "iao_charge": -0.92, "O 1s shift, eV": {"HSE06": -1.01, "r²SCAN": -1.01, "PBEsol": -1.02}, "parts_of_PBEsol's_shift_eV": {"initial_state": -0.03, "final_state": -0.99}}], "with_the_defect": [{"charge": "+1", "net_spin_moment_mu_B": 0, "Fermi levels at which our DFT code's HSE06 has it lowest of the charges that stayed at the defect, in eV over the valence edge of Si where that layer comes nearest, in a gap of 0.95 eV": [0.0, 0.47], "place": "1.0 Å into the Si from interface 2", "atoms_with_a_hole": [{"atom": "Si1", "which": "0.0 Å from the defect's centre", "place": "1.0 Å into the Si from interface 2", "bonds_angstrom": {"O154": 1.59, "Si10": 2.286, "Si9": 2.3}, "bond_angles_degrees": [118, 119, 120], "iao_charge": 0.9, "size_check_eV": 0.0}, {"atom": "O154", "which": "1.6 Å from the defect's centre", "place": "0.3 Å into the amorphous SiO₂ from interface 2", "bonds_angstrom": {"Si1": 1.59, "Si129": 1.651}, "bond_angles_degrees": [163], "iao_charge": -0.86, "O 1s shift, eV": {"HSE06": -0.09}, "change_eV": {"HSE06": 0.92}, "size_check_eV": 0.01}], "near_atoms_angstrom": {"Si1": [0.0, 0.0, 0.0], "O154": [-0.58, -0.59, -1.36], "Si10": [1.64, -1.19, 1.06], "Si9": [-1.2, 1.55, 1.2], "O187": [2.2, 1.77, -1.34], "Si129": [-1.59, -1.23, -2.5], "Si19": [0.17, -2.45, 2.42], "Si22": [-2.48, 0.13, 2.54], "Si6": [-2.69, 2.61, -0.23], "Si18": [2.93, 0.26, 2.41], "O156": [-1.75, 3.04, -1.49], "Si17": [0.23, 2.94, 2.42], "O185": [-2.57, -2.24, -1.71], "Si4": [2.65, -2.76, -0.38], "O189": [-2.39, 0.0, -3.16], "O178": [1.05, 1.24, -3.64], "Si11": [-1.17, -3.77, 1.02]}, "PBEsol's initial-state changes of the near atoms' lines, with no hole, eV": {"Si1 2p": 1.74, "O154 1s": 1.19, "Si10 2p": 0.6, "Si9 2p": 0.77, "O187 1s": 0.59, "Si129 2p": 0.61, "Si19 2p": 0.44, "Si22 2p": 0.52, "Si6 2p": 0.43, "Si18 2p": 0.34, "O156 1s": 0.33, "Si17 2p": 0.31, "O185 1s": 0.51, "Si4 2p": 0.36, "O189 1s": 0.33, "O178 1s": 0.31, "Si11 2p": 0.28}}, {"charge": "0", "net_spin_moment_mu_B": 1, "hirshfeld_spins_in_dft's_HSE06": {"Si1": 0.51}, "Fermi levels at which our DFT code's HSE06 has it lowest of the charges that stayed at the defect, in eV over the valence edge of Si where that layer comes nearest, in a gap of 0.95 eV": [0.47, 0.95], "place": "0.8 Å into the Si from interface 2", "atoms_with_a_hole": [{"atom": "Si1", "which": "0.0 Å from the defect's centre", "place": "0.8 Å into the Si from interface 2", "bonds_angstrom": {"O154": 1.634, "Si10": 2.308, "Si9": 2.309}, "bond_angles_degrees": [110, 111, 118], "iao_charge": 0.55, "size_check_eV": -0.01}, {"atom": "O154", "which": "1.6 Å from the defect's centre", "place": "0.4 Å into the amorphous SiO₂ from interface 2", "bonds_angstrom": {"Si129": 1.613, "Si1": 1.634}, "bond_angles_degrees": [166], "iao_charge": -0.9, "O 1s shift, eV": {"HSE06": -1.04, "r²SCAN": -1.02, "PBEsol": -1.02}, "parts_of_PBEsol's_shift_eV": {"initial_state": 0.2, "final_state": -1.22}, "change_eV": {"HSE06": -0.02, "r²SCAN": -0.01, "PBEsol": 0.0}, "parts_of_PBEsol's_change_eV": {"initial_state": 0.22, "final_state": -0.22}, "size_check_eV": -0.01}], "near_atoms_angstrom": {"Si1": [0.0, 0.0, 0.0], "O154": [-0.72, -0.85, -1.19], "Si10": [1.39, -1.35, 1.25], "Si9": [-1.35, 1.26, 1.38], "O187": [2.24, 1.6, -1.21], "Si129": [-1.76, -1.47, -2.27], "O156": [-1.94, 2.87, -1.25], "Si6": [-2.83, 2.4, 0.02], "Si17": [0.05, 2.7, 2.58], "Si19": [0.04, -2.65, 2.64], "Si18": [2.75, 0.03, 2.59], "O178": [1.04, 1.05, -3.49], "Si4": [2.48, -2.9, -0.14], "Si22": [-2.64, -0.06, 2.77], "O189": [-2.57, -0.25, -2.95], "Si133": [2.47, 1.28, -2.79], "Si2": [2.86, 2.71, -0.16]}, "PBEsol's initial-state changes of the near atoms' lines, with no hole, eV": {"Si1 2p": 0.34, "O154 1s": 0.22, "Si10 2p": -0.01, "Si9 2p": 0.16, "O187 1s": 0.1, "Si129 2p": 0.08, "O156 1s": 0.02, "Si6 2p": 0.05, "Si17 2p": -0.02, "Si19 2p": -0.04, "Si18 2p": -0.01, "O178 1s": 0.02, "Si4 2p": 0.01, "Si22 2p": 0.04, "O189 1s": -0.04, "Si133 2p": 0.04, "Si2 2p": 0.01}}], "median minutes for one hole on 32 CPUs, with each functional starting from the last one's orbitals": {"PBEsol": 2.5, "r²SCAN": 3.6, "HSE06": 12.4}, "run_times": ["single points of the ground state in VASP, in PBEsol, then r²SCAN, then HSE06, 3 runs (207 to 208 atoms): 1,296 to 3,418 s each on 32 vCPUs (AMD EPYC, Intel Xeon).", "single points with a core hole in VASP, in PBEsol, then r²SCAN, then HSE06, 11 runs (207 to 208 atoms): 728 to 1,990 s each on 32 vCPUs (AMD EPYC, Intel Xeon).", "single points with a core hole in VASP, in PBEsol, then r²SCAN, 2 runs (207 atoms): 607 to 699 s each on 32 vCPUs (AMD EPYC).", "single points with a core hole and no empty bands in VASP, from PBEsol's ground state, in PBEsol (207 atoms): 325 s on 32 vCPUs (AMD EPYC)."]}